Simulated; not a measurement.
{"formula": "Ce2AgP2N", "space_group": "C2/m", "property": "orbital make-up of the electronic states", "method": {"name": "r²SCAN, with Löwdin's projections of the states", "program": "our DFT code", "known_error": "In our tests on 61 crystals, our DFT code and VASP agreed within 0.05 eV on a centre and 1 point on a share nine times in ten, but another choice of orbitals often changes a share by 10 to 60% of itself, and typically moves a centre by 0.1 eV, or by 0.3 for an early metal's d and 0.7 for a metal's p."}, "notes": ["Our DFT code projects the states on free atoms' orbitals, made orthogonal by Löwdin's method, and our own script averages over energy, so counts and shares are approximate.", "A shell's centre is the mean energy of the middle 80% of its filled states, over all its element's atoms, and its marks are the means around their 10% and 90% points. Its count includes its share of the bonds, so a formally empty shell has one too.", "What a shell has below the lowest energy that is counted, as in the 2s bands of N, O and F, is left out, so its count can be short.", "Energies are from the Fermi level, and states are counted down to −12 eV. A shell may have gaps between its marks, so its centre is a mean and needn't be a level. Weight in a distant band can pull a mark far out, and the centre too.", "Densities of states are of both spins, and are converged to about 5%, except beside narrow peaks and in dips. Those at the Fermi level are averaged over about 0.1 eV, so beside a steep edge they take in its tail.", "The rest of the states lies in shells that aren't named, such as most elements' outer s, or in no orbital, as between the atoms. Most metals' empty p shells aren't projected on, so their neighbours' counts and shares take in part of that weight.", "The d shell of Ce is wide enough to take in part of the neighbours' states, so its weight in the filled states and at the Fermi level can be too high.", "These states are calculated without spin–orbit coupling, which would split Ce 4f.", "The remaining notes are on the crystal's structure and ground state.", "r²SCAN leaves the 4f electron of trivalent Ce at the Fermi level, which can make an insulator a metal. A partly filled 4f shell has several states in r²SCAN, and a calculation can end in one that is up to 0.1 eV per atom above the lowest.", "r²SCAN can give a metal moments that are too large, or that the real one lacks, and can choose the wrong order."], "caution": "The crystal's structure or ground state is in some doubt; see the notes after the results.", "structure": {"cell": {"a": 14.972, "b": 4.255, "c": 9.931, "beta": 130.61}, "sites": [["Ce", "4i", 0.1412, 0, 0.3221], ["Ce", "4i", 0.1742, 0, 0.7293], ["Ag", "4i", 0.4157, 0, 0.1242], ["P", "4i", 0.1537, 0, 0.036], ["P", "4i", 0.4509, 0, 0.5468], ["N", "4i", 0.2758, 0, 0.6268]], "relaxed_in": "r²SCAN", "starting_structure": "a calculated one, made by putting other elements into a structure from the Materials Project or the Crystallography Open Database and relaxing it with the learned potential PET-OMat"}, "values": {"filled_shells": {"Ce 5d": {"electrons_per_atom": 1.9, "centre_eV": -3.19, "lower_mark_eV": -7.0, "upper_mark_eV": -1.3}, "Ce 4f": {"electrons_per_atom": 1.1, "centre_eV": -0.96, "lower_mark_eV": -3.0, "upper_mark_eV": 0.0}, "Ag 4d": {"electrons_per_atom": 9.7, "centre_eV": -5.47, "lower_mark_eV": -6.1, "upper_mark_eV": -3.8}, "P 3p": {"electrons_per_atom": 3.7, "centre_eV": -2.94, "lower_mark_eV": -5.8, "upper_mark_eV": -1.1}, "N 2p": {"electrons_per_atom": 3.7, "centre_eV": -2.87, "lower_mark_eV": -3.8, "upper_mark_eV": -1.8}}, "states_at_the_fermi_level_per_eV_per_atom": 0.95, "mean_states_per_eV_per_atom_in_ranges_from_the_fermi_level": {"−1.5 to 0 eV": 0.46, "−0.3 to 0 eV": 0.57, "0 to 0.3 eV": 1.18, "0 to 1.5 eV": 2.48}, "shares_at_the_fermi_level_percent": {"Ce 4f": 93, "Ce 5d": 3, "P 3p": 2, "the rest": 1}, "states_at_the_fermi_level_per_eV_per_atom_of_its_element": {"Ce 5d": 0.084, "Ce 4f": 2.67, "Ag 4d": 0.022, "P 3p": 0.051, "N 2p": 0.02}}, "ground_state": {"method": "r²SCAN", "program": "our DFT code", "energy_above_hull_meV_per_atom": 116, "magnetic_order": "ferrimagnetic", "kind_of_order_is_decided_in_this_method": false}, "notes_on_the_results": {"notes": ["Within 1.5 eV of the Fermi level the density of states, per eV and atom and averaged over about 0.1 eV, is highest (3.52) at +0.35 eV. Within 1.5 eV of the Fermi level it is lowest (0.057) at −0.30 eV.", "The remaining notes are on the crystal's structure and ground state.", "The magnetic order is undecided, since the lowest states are too close to rank with confidence.", "In its magnetic order, a distortion shifts atoms by up to 0.05 Å, which is averaged out in the structure that is given."]}, "run_times": {"this_property": ["Our DFT code, r²SCAN single point with density of states, with its SCF unconverged, 2 runs (24 atoms, 9×9×9 k-mesh for the density of states, spin-polarised): 6.0 min (5×5×5 k-mesh) and 69 min (392 k-points) on 16 vCPUs.", "Our DFT code, r²SCAN single point with density of states (24 atoms, 5×5×5 k-mesh, 9×9×9 k-mesh for the density of states, spin-polarised): 55 min on 32 vCPUs (Intel Xeon).", "Our DFT code, r²SCAN single point with density of states (24 atoms, 392 k-points, 9×9×9 k-mesh for the density of states, spin-polarised): 69 min on 16 vCPUs (AMD EPYC).", "Our DFT code, r²SCAN single point with density of states, out of memory (24 atoms, 392 k-points, 9×9×9 k-mesh for the density of states, spin-polarised): 4 s on 32 vCPUs (Intel Xeon).", "Together these used 68 vCPU-hours."]}}